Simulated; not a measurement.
{"compound": "Hf(C5H4tBu)2Cl2", "formula": "C18H26Cl2Hf", "g_per_mol": 491.8, "ligands_with_charges_guessed_from_their_bond_lengths": {"C5H4tBu": "CC(C)(C)c1cc[cH-]c1, bound by 5 C in the start", "Cl": "[Cl-], bound by 1 Cl in the start"}, "crystal": "This packing is hypothetical. The start is the measured structure of Ti(C5H4tBu)2Cl2 (at 100 K, Guzei et al., 2009, doi:10.1021/cg8010772; COD 4509232), with its Ti replaced by Hf. A real crystal of the compound, if there is one, may pack or join in another way, which would probably make it less volatile. As it's used here, it's in P2_1 and is made of molecules, with 2 C18H26Cl2Hf in a primitive cell.", "method": "Plane-wave PAW DFT in VASP 6.6.1, at 520 eV, without spin–orbit coupling. rev-vdW-DF2 relaxed the crystal, with its cell and in its starting symmetry unless a mode at Γ proved clearly unstable, and the free molecule. r²SCAN-D4, r²SCAN+rVV10 and, in all but the dearest crystals, PBE0-D4 are single points on those structures. The compound is taken to stay this crystal and to evaporate whole: melting, other crystal forms, the loss of a ligand and decomposition weren't calculated, so a value doesn't show that it can be sublimed. Each molecule is in a cube that keeps it over 9 Å from its images, with a dipole correction. The crystal's k-mesh is 3×2×2 for its energies, in a primitive cell of 6.6×10.5×12.8 Å. PBE0's exact exchange is cut off at 7 Å in both phases. No larger or smaller molecule was tried in the vapour. Its vibrations weren't calculated, so it has no vapour pressure, and the crystal's stability is untested.", "known_errors": ["In a check against measurements, rev-vdW-DF2 met our marks for enthalpies and temperatures, but missed our mark for changes between like compounds. They're mostly halides, carbonyls, cyclopentadienyls and β-diketonates, with no amide or alkoxide. Some vibrations, single points and gases' shapes were redone after its first scores.", "On 69 measured crystals the enthalpy's mean error was 13% in rev-vdW-DF2, 13% in r²SCAN-D4, 19% in r²SCAN+rVV10 and 11% in PBE0-D4, with biases of +8%, +3%, +17% and +3%. Part of that is the measurements', as two of one compound differ by 13% on average, in the 39 that have several. In rev-vdW-DF2 the change between 92 like pairs was off by 14 kJ/mol (81% of its mean size), with the right sign in 40 of the 53 changes of 10 kJ/mol or more.", "On 29, the kelvins at which a measured pressure is reached were off by 8%, 12%, 8% and 12%, in that order of methods, and the pressures by a mean 1.0, 1.6, 1.0 and 1.7 powers of ten. For the 16 metal-organics, hypothetical packings included, log10 of the calculated pressure over the measured one averaged +1.2, +1.9, +0.1 and +2.4, and 9 M(acac)3's entropies of sublimation were 12 to 20% too high, which r²SCAN+rVV10's high enthalpies offset.", "Hypothetical packings were off by 24% in 25 enthalpies and 15% in 6 temperatures, in rev-vdW-DF2. The worst temperature, ZrBr4's, was off by -44%.", "A second DFT program, our DFT code, repeated 44 early crystals' static energies on the same structures. It differed by a mean 1.5% in r²SCAN+rVV10, but was always lower in rev-vdW-DF2: by 4 to 7% for compounds with carbon, and by up to 18% for halides.", "In small crystals, 680 eV (six tested) or finer grids (five) moved the static energies by 0.6% at most. Another 3 Å on the least vacuum and the mesh's least repeat (eleven) moved them by up to 0.3%, or 2% in SbI3. A larger cell for the vibrations moved six crystals' entropies by up to 1.6%, and their lowest optical modes by up to 7%, but in 39 whose first cell had forces of over 0.04 eV/Å it moved the entropy by up to 6%, and in 17 of those a low mode by 10 to 58%. ", "For a random 30 early molecules of over 35 atoms, a longer search of the gas's shapes, from another seed, gained at most 0.6 kJ/mol (0.3% of the static energy). "], "spin": {"net_unpaired_electrons": "0", "about": "No other spin of the crystal's own molecule was calculated."}, "sublimation": [{"change": "Hf(C5H4tBu)2Cl2, crystal → Hf(C5H4tBu)2Cl2, gas", "static_energy_kJ_per_mol": {"rev-vdW-DF2": 142.1, "r²SCAN-D4": 119.6, "r²SCAN+rVV10": 143.2, "PBE0-D4": 119.4, "range": "23.8 kJ/mol, 18% of their mean size"}, "enthalpy_at_298_K_kJ_per_mol_guessed_as_2RT_less": {"rev-vdW-DF2": 137.1, "r²SCAN-D4": 114.6, "r²SCAN+rVV10": 138.3, "PBE0-D4": 114.4, "range": "23.9 kJ/mol, 19% of their mean size"}}], "parts_of_the_first_static_energy_kJ_per_mol": {"parting_the_rigid_molecules_in_rev-vdW-DF2": 146.3, "their_relaxing_in_the_gas_in_rev-vdW-DF2": -4.2, "the_D4_term_of_r²SCAN-D4": 72.9, "the_D4_term_of_PBE0-D4": 117.9}, "in_rev-vdW-DF2": {"mean_bonds_Å": {"relaxed_crystal": {"Hf–Cl": 2.431, "Hf–C": 2.508}, "gas": {"Hf–Cl": 2.402, "Hf–C": 2.52}}, "crystal": {"density_g_per_cm3": 1.84, "short_contacts_between_molecules_Å": {"Cl···H": 2.56, "C···H": 2.64, "H···H": 2.16}, "space_group": "P2_1", "hall_symbol": "P 2yb", "cell_Å_and_degrees": [6.613, 12.803, 10.496, 90.0, 92.792, 90.0], "fractional_sites": "Hf 0.1581 0.8861 0.7506; Cl 0.9047 0.9761 0.8702; Cl 0.9117 0.7788 0.6315; C 0.3199 0.1557 0.9023; C 0.0454 0.2247 0.7499; C 0.4093 0.2483 0.7036; C 0.1621 0.5417 0.7367; C 0.5371 0.5546 0.7815; C 0.3804 0.6423 0.5895; C 0.2552 0.1731 0.7612; C 0.3468 0.6138 0.7292; C 0.3904 0.9280 0.5837; C 0.1953 0.9486 0.5273; C 0.4149 0.8613 0.9228; C 0.2344 0.8221 0.9728; C 0.4295 0.0041 0.6814; C 0.1128 0.0351 0.5914; C 0.4709 0.7924 0.8238; C 0.1765 0.7312 0.9028; C 0.2599 0.0721 0.6851; C 0.3255 0.7107 0.8116; H 0.2189 0.1003 0.9479; H 0.3161 0.2304 0.9543; H 0.4766 0.1261 0.9128; H 0.0519 0.3006 0.7996; H 0.9991 0.2396 0.6491; H 0.9293 0.1761 0.7927; H 0.5624 0.2141 0.7060; H 0.4161 0.3214 0.7592; H 0.3635 0.2673 0.6039; H 0.0223 0.5806 0.7006; H 0.1416 0.5159 0.8357; H 0.1849 0.4715 0.6782; H 0.5200 0.5301 0.8809; H 0.6733 0.6040 0.7782; H 0.5613 0.4844 0.7231; H 0.3961 0.5704 0.5330; H 0.5214 0.6871 0.5816; H 0.2535 0.6882 0.5470; H 0.4949 0.8673 0.5563; H 0.1191 0.9039 0.4510; H 0.5003 0.9296 0.9554; H 0.1512 0.8577 0.0482; H 0.5702 0.0107 0.7392; H 0.9628 0.0681 0.5716; H 0.6072 0.7995 0.7703; H 0.0415 0.6848 0.9170"}, "gas": {"Hf(C5H4tBu)2Cl2": {"search": "The learned potential OrbMol-v2 relaxed 24 shaken starts, with any groups turned, and no other isomer tried. DFT relaxed the shape that it has in the crystal's start, and the potential's lowest. They ended within 0.3 kJ/mol.", "ligand_atoms_at_bonding_distance": "Hf has 10 C and 2 Cl", "dipole_D": 4.22, "structure_Å": "Hf -0.109 -0.032 0.242; Cl 0.842 -0.135 2.445; Cl -2.382 -0.319 0.964; C 3.566 1.444 0.509; C 2.454 3.018 2.121; C 3.038 3.794 -0.184; C -2.905 -3.151 -1.122; C -1.513 -3.344 -3.191; C -2.609 -1.162 -2.627; C 2.546 2.587 0.650; C -1.921 -2.403 -2.033; C -0.464 1.705 -1.459; C -1.099 2.205 -0.294; C 1.556 -1.383 -0.958; C 1.166 -2.185 0.145; C 0.942 1.706 -1.217; C -0.096 2.480 0.667; C 0.440 -1.298 -1.844; C -0.185 -2.563 -0.045; C 1.183 2.204 0.093; C -0.639 -2.044 -1.296; H 3.266 0.570 1.106; H 4.554 1.779 0.862; H 3.679 1.134 -0.542; H 3.454 3.304 2.484; H 1.795 3.893 2.237; H 2.074 2.206 2.755; H 3.166 3.523 -1.243; H 4.008 4.147 0.201; H 2.319 4.627 -0.129; H -3.201 -2.539 -0.260; H -2.466 -4.091 -0.751; H -3.811 -3.409 -1.692; H -0.994 -4.236 -2.806; H -0.842 -2.837 -3.901; H -2.409 -3.676 -3.740; H -3.495 -1.467 -3.207; H -1.938 -0.620 -3.313; H -2.937 -0.473 -1.834; H -0.958 1.402 -2.379; H -2.170 2.301 -0.141; H 2.535 -0.936 -1.113; H 1.776 -2.417 1.013; H 1.705 1.414 -1.935; H -0.273 2.831 1.681; H 0.434 -0.783 -2.802; H -0.782 -3.142 0.655"}}}, "run_times": ["r²SCAN single point on a molecule, to choose its spin, in VASP (47 atoms): 65 s on 16 vCPUs (AMD EPYC).", "rev-vdW-DF2 relaxation of a crystal and its cell in VASP (94 atoms): 1,745 s on 16 vCPUs (Intel Xeon).", "single points on a crystal, up to r²SCAN+rVV10, in VASP (94 atoms): 314 s on 16 vCPUs (AMD EPYC).", "single points on a crystal, up to PBE0, in VASP (94 atoms): 3,802 s on 16 vCPUs (AMD EPYC).", "rev-vdW-DF2 single point on a molecule in its crystal's shape, in VASP (47 atoms): 106 s on 16 vCPUs (AMD EPYC).", "a search of a molecule's shapes, with the learned potential OrbMol-v2 (47 atoms): 135 s on 8 vCPUs (Intel Xeon).", "rev-vdW-DF2 relaxation of a molecule in VASP, 2 runs (47 atoms): 1,055 to 1,734 s each on 16 vCPUs (AMD EPYC).", "single points on a molecule, up to r²SCAN+rVV10, in VASP (47 atoms): 617 s on 16 vCPUs (AMD EPYC).", "single points on a molecule, up to PBE0, in VASP (47 atoms): 228 s on 16 vCPUs (Intel Xeon)."]}